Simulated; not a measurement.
{"formula": "Ac3TaO7", "space_group": "Cmcm", "property": "electric field gradients and quadrupole couplings", "method": {"name": "r²SCAN", "program": "dft", "known_error": "In our tests on 74 crystals, 83 quadrupole couplings of various elements lay typically 10% from the measured ones, and within 25% four times in five, though small ones can be far off."}, "notes": ["The gradients are for atoms at rest. Vzz is the tensor's principal value of largest size. A coupling is the size of eQVzz/h, for the isotope's tabulated quadrupole moment Q (Stone, IAEA, INDC(NDS)-0833, 2021). A site's number counts its element's sites in the structure's order.", "Spin–orbit coupling is left out, which can move the gradients at and beside Ta. In our tests it moved some heavy elements' by next to nothing, and Bi's in Bi₂Se₃ by over half.", "We haven't compared a gradient at Ac1 and Ac2 with measurement, so the known error doesn't cover it.", "The remaining notes are on the crystal's structure and ground state.", "In a wide-gap oxide of Ti, V, Nb, Ta, Mo or W, the gap in r²SCAN is typically 0 to 15% below the measured edge of absorption, by our tests.", "With spin–orbit coupling a gap in r²SCAN is usually too narrow, so it needn't be nearer the real one than the gap without."], "caution": "Some of these results are doubtful; see the notes after them.", "values": {"sites": {"Ac1": {"Vzz_1e21_V_per_m2": -46.2, "asymmetry": 0.81}, "Ac2": {"Vzz_1e21_V_per_m2": -41.8, "asymmetry": 0.96}, "Ta": {"Vzz_1e21_V_per_m2": 19.3, "asymmetry": 0.12, "isotope": "181Ta", "quadrupole_coupling_size_MHz": 1480, "highest_NQR_line_MHz": 317}, "O1": {"Vzz_1e21_V_per_m2": -2.5, "asymmetry": 0.95, "Vzz_axis": "along b", "isotope": "17O", "quadrupole_coupling_size_MHz": 1.55, "highest_NQR_line_MHz": 0.413}, "O2": {"Vzz_1e21_V_per_m2": 1.33, "asymmetry": 0.97, "Vzz_axis": "along c", "isotope": "17O", "quadrupole_coupling_size_MHz": 0.821, "highest_NQR_line_MHz": 0.218}, "O3": {"Vzz_1e21_V_per_m2": -1.13, "asymmetry": 0.92, "Vzz_axis": "at 67° to its shortest bond (to Ta)", "isotope": "17O", "quadrupole_coupling_size_MHz": 0.699, "highest_NQR_line_MHz": 0.187}}}, "structure": {"cell": {"a": 11.592, "b": 7.77, "c": 7.941}, "sites": [["Ac", "4a", 0, 0, 0], ["Ac", "8g", 0.2248, 0.3046, 0.25], ["Ta", "4b", 0, 0.5, 0], ["O", "4c", 0, 0.4411, 0.25], ["O", "8g", 0.1298, 0.0279, 0.25], ["O", "16h", 0.1212, 0.3203, 0.5334]], "relaxed_in": "r²SCAN", "starting_structure": "a calculated one from the Alexandria database"}, "ground_state": {"method": "r²SCAN", "program": "dft", "energy_above_hull_meV_per_atom": 0, "magnetic_order": "none"}, "notes_on_the_results": {"notes": ["By Löwdin's projections, O1's p orbital along the axis of Vzz holds 1.69 electrons, and the two across it 1.63 each on average; O2's p orbital along the axis of Vzz holds 1.60 electrons, and the two across it 1.62 each on average; O3's p orbital along the axis of Vzz holds 1.65 electrons, and the two across it 1.63 each on average. These counts move charge from anions to cations, so they compare only between sites with like neighbours, and to about 0.03 electron. In our tests an imbalance of under 0.2 electron followed the gradient poorly.", "Where the asymmetry is near 1, Vzz's sign and axis say little.", "The remaining notes are on the crystal's structure and ground state.", "Learned potentials relaxed some other structures of this formula and put them higher, and DFT didn't calculate them, so one may still be lower."]}, "run_times": {"this_property": ["r²SCAN single point with electric field gradients (22 atoms, 128 k-points): 23 s on 16 vCPUs (Intel Xeon).", "r²SCAN single point (22 atoms, 128 k-points): 10 s on 16 vCPUs (AMD EPYC).", "Together these used 8.8 vCPU-minutes."]}}